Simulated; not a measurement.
{"formula": "CsAgGeF6", "space_group": "P312", "property": "relaxed structure and formation energy", "method": {"name": "r²SCAN", "program": "dft", "known_error": "On oxides and halides in our tests, it missed measured formation enthalpies by 0.07 eV per atom and volumes by 1% on average. Its competing phases and elements may have used any of our builds. Put on one zero, their energies agreed within 0.13 meV per atom in nine of ten, but about one magnetic run in fifty ended in another state."}, "notes": ["A learned potential took the relaxation's first steps, and DFT finished it. No distortion of lower symmetry was looked for, except any that an order of spins or orbitals brings, so the crystal may be unstable against one.", "The hull is built from a list of measured and predicted phases of these elements, in the same method. Most of those were relaxed by a learned potential and then loosely by DFT, which in a few left the potential's cell as it was.", "In our tests the cohesive energies of 22 transition metals missed by 0.4 eV per atom on average, and a compound carries its elements' errors in proportion.", "The formation energy is relative to bcc Cs, fcc Ag, diamond Ge and F₂ molecules.", "Our list of phases has no other structure of this formula, so none was compared.", "r²SCAN puts Cu's and Ag's filled d levels too high, so such a compound's gap is typically 1 to 2 eV too narrow, and can close."], "values": {"formation_energy_eV_per_atom": -2.513, "energy_above_hull_meV_per_atom": 23, "cohesive_energy_eV_per_atom": 3.92, "band_gap_eV": 3.58, "gap_is_direct": true, "least_direct_gap_eV": 3.58, "density_g_per_cm3": 3.93, "volume_Å3_per_atom": 20.04, "magnetic_order": "none", "dimensions_of_bonding": 3, "is_polar": false, "nearest_neighbours_Å": {"Ge–F": 1.81, "Ag–F": 2.45, "Cs–F": 3.0}, "neighbours": {"Cs": "6 F at 3.00 Å [CsF₆ octahedron, angles 82 to 109°]", "Ag": "6 F at 2.45 Å", "Ge": "6 F at 1.81 Å [GeF₆ octahedron]", "F": "1 Ge at 1.81 Å, 1 Ag at 2.45 Å (Ge–F–Ag 105°) and 1 Cs at 3.00 Å"}, "shortest_distances_of_other_pairs_Å": {"Ag–Ge": 3.41}, "lowest_mixture_of_other_formulas": [{"formula": "Ag2GeF6", "space_group": "P2_1/c", "share_of_atoms": 0.5, "formation_energy_eV_per_atom": -2.054, "structure_is_from": "Alexandria"}, {"formula": "Cs2GeF6", "space_group": "Fm-3m", "share_of_atoms": 0.5, "formation_energy_eV_per_atom": -3.017, "structure_is_from": "the Materials Project"}], "energy_above_that_mixture_meV_per_atom": 23}, "structure": {"cell": {"a": 5.898, "c": 5.989}, "sites": [["Cs", "1a", 0, 0, 0], ["Ag", "1d", "1/3", "2/3", 0.5], ["Ge", "1f", "2/3", "1/3", 0.5], ["F", "6l", 0.4197, 0.0793, 0.6738]], "relaxed_in": "r²SCAN", "before_relaxation": {"source": "a calculated one from the Alexandria database", "space_group": "P312", "cell": {"a": 6.02, "c": 5.939}, "sites": [["Cs", "1a", 0, 0, 0], ["Ag", "1d", "1/3", "2/3", 0.5], ["Ge", "1f", "2/3", "1/3", 0.5], ["F", "6l", 0.4208, 0.0794, 0.678]]}}, "notes_on_the_results": {"notes": ["Through its 6 F, Ag shares edges with 3 Ge. Through its 6 F, Ge shares edges with 3 Ag. That count leaves out Cs.", "The relaxed crystal is itself among the listed phases, one from Alexandria.", "No moments survive from a start with parallel spins.", "The band gap is direct, at Γ. The valence bands are as high at a point near k = (0, 0, 0.24), to within 0.01 eV. Here k is in the reciprocal axes of the conventional cell."]}, "run_times": {"relaxation_and_ground_state": ["The learned potential PET-MAD, first guess at the structure, which DFT may not use (9 atoms): 12 s on 4 vCPUs (AMD EPYC).", "r²SCAN single point (9 atoms, 4×4×4 k-mesh, spin-polarised): 9 s on 4 vCPUs (Intel Xeon Platinum 8488C).", "r²SCAN single point (9 atoms, 7×7×7 k-mesh): 6 s on 16 vCPUs (AMD EPYC).", "r²SCAN relaxation (9 atoms, 4×4×4 k-mesh, 6 steps): 11 s on 4 vCPUs (AMD EPYC).", "r²SCAN single point with band energies, 2 runs (9 atoms, 4×4×4 k-mesh): 5 s (bands at 9 k-points) and 14 s (bands at 63 k-points) on 4 vCPUs.", "Together these used 5.0 vCPU-minutes."]}}